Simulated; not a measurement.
{"formula": "K2Ti6O13", "space_group": "C2/m", "property": "the gap in a hybrid whose exact exchange follows the crystal's screening at every distance", "method": {"name": "a range-separated dielectric-dependent hybrid, starting from the crystal as relaxed in r²SCAN", "program": "dft", "run_in": "DD-RSH-CAM", "in_general": "DD-RSH-CAM (Chen et al., 2018, Phys. Rev. Materials 2, 073803) has full exact exchange at short range, and at long range a share 1/ε∞, by r²SCAN. Elements beyond Ni bring spin–orbit coupling, except beside some lanthanides. Zero-point motion is omitted. On 37 semiconductors without O or Cu, at measured cells, its mean error was 0.16 eV, and plain HSE06's 0.22. Many oxides' gaps are 0.5 to 1 eV too wide. The DFT code gives the permittivity, the screening and the levels. Our own scripts fit the range, and find the band edges, taking levels between the k-mesh's points from a like hybrid of shorter range.", "caveats": ["Where a band edge is made of d levels whose shell isn't full, DD-RSH-CAM's gap can be far too wide: by 1 to 3 eV in the monoxides from MnO to NiO (Liu et al., 2020, J. Phys.: Condens. Matter 32, 015502). In our tests it is 0.7 eV too wide in TiO₂, whose shell is empty, and in LiCoO₂, whose cobalt has no moment, it is 6.5 eV where HSE06 gives 4.2."]}, "notes": ["The DFT code calculated the crystal as relaxed in r²SCAN, with no atom moved, and made its orbitals self-consistent in the dielectric-dependent hybrid DD-RSH-CAM. Here its share of exact exchange falls from 100% at short range to 20.9% at long range, and the rest is PBE's. The share is half way down when two electrons are 0.35 Å apart.", "Where a band edge is made of d levels whose shell isn't full, DD-RSH-CAM's gap can be far too wide: by 1 to 3 eV in the monoxides from MnO to NiO (Liu et al., 2020, J. Phys.: Condens. Matter 32, 015502). In our tests it is 0.7 eV too wide in TiO₂, whose shell is empty, and in LiCoO₂, whose cobalt has no moment, it is 6.5 eV where HSE06 gives 4.2."], "values": {"band_gap_by_DD-RSH-CAM_in_eV": 5.85, "excess_of_the_least_direct_gap_over_the_band_gap_by_DD-RSH-CAM_in_eV": 0.07, "electronic_permittivity_by_r²SCAN": 4.79, "inverse_range_of_the_screening_in_Å⁻¹": 1.36}, "structure": {"cell": {"a": 15.625, "b": 3.787, "c": 9.138, "beta": 99.81}, "sites": [["K", "4i", 0.4545, 0, 0.2448], ["Ti", "4i", 0.1146, 0, 0.0965], ["Ti", "4i", 0.1709, 0, 0.4376], ["Ti", "4i", 0.2319, 0, 0.7761], ["O", "2a", 0, 0, 0], ["O", "4i", 0.0779, 0, 0.2908], ["O", "4i", 0.1346, 0, 0.6159], ["O", "4i", 0.1669, 0, 0.9157], ["O", "4i", 0.2392, 0, 0.2406], ["O", "4i", 0.2965, 0, 0.5716], ["O", "4i", 0.3581, 0, 0.887]], "relaxed_in": "r²SCAN", "starting_structure": "a measured one from the Crystallography Open Database"}, "notes_on_the_results": {"notes": ["The share at long range is the inverse of the electronic permittivity, which by perturbation theory in r²SCAN is 4.79, the mean of the principal values 4.21, 4.85 and 5.31.", "The inverse range, μ = 1.36 Å⁻¹, is fitted to the screening, as calculated at 1108 wavevectors in the random-phase approximation on r²SCAN's bands.", "Band gap in DD-RSH-CAM, without spin–orbit coupling: 5.85 eV, indirect, from the zone-boundary point k = (0.5, 0.5, 0) to a point near k = (1, 0.2, 0). The least direct gap is 5.92 eV, at a point near k = (1, 0.38, 0). Here k is in the reciprocal axes of the conventional cell."]}, "run_times": {"this_calculation": ["r²SCAN DFPT permittivity and Born charges with their ground state (21 atoms, 36 k-points, further k-points of its own for the field's response): 15 s on 16 vCPUs (AMD EPYC).", "RPA@r²SCAN dielectric matrix at one q-point with its ground state (21 atoms, 3 k-points, 1,111 empty bands, 150 eV screening cutoff): 47 s on 16 vCPUs (AMD EPYC).", "DD-RSH-CAM single point (21 atoms, 25 k-points): 80 s on 16 vCPUs (Intel Xeon).", "DD-RSH-CAM's screened stand-in single point with band energies (21 atoms, 25 k-points, bands at 8 k-points): 1.9 min on 16 vCPUs (AMD EPYC).", "Together these used 68 vCPU-minutes."]}}